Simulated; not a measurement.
{"formula": "Ni14IrPt", "space_group": "Amm2", "property": "plasma frequency and Fermi velocity", "method": {"name": "r²SCAN", "program": "The DFT code and BoltzTraP2 26.3.1", "known_error": "In our tests on 28 metals, its plasma frequencies missed the measured ones by 13% in the median and were mostly too high, most of all in the magnets Fe and FeSn, at 1.7 and 2.6 times the measured."}, "notes": ["BoltzTraP2 interpolated the bands from 9933 irreducible k-points. The sums over the Fermi surface are at 300 K, without spin–orbit coupling. The plasma frequency is Drude's, unscreened. All electrons are taken to have one mean free path λ, which isn't calculated. Correlations that make electrons heavier are left out.", "These are the figures of the magnetic order that is given, and can change much with that order.", "The remaining notes are on the crystal's structure and ground state.", "r²SCAN can give a metal moments that are too large, or that the real one lacks, and can choose the wrong order."], "values": {"plasma_frequency_eV": 4.7, "rms_fermi_velocity_1e5_m_per_s": 2.99, "resistivity_times_mean_free_path_1e-16_ohm_m2": 8.54, "lowest_plasma_frequency_eV": 3.94, "highest_plasma_frequency_eV": 5.36, "resistivity_times_mean_free_path_along_best_axis_1e-16_ohm_m2": 6.63, "resistivity_times_mean_free_path_along_worst_axis_1e-16_ohm_m2": 11.6, "spin_polarisation_of_current_percent": 37}, "structure": {"cell": {"a": 8.174, "b": 5.098, "c": 8.643}, "sites": [["Ni", "2a", 0, 0, -0.0004], ["Ni", "2a", 0, 0, 0.5], ["Ni", "4c", 0.2427, 0, 0.1663], ["Ni", "4c", 0.2453, 0, 0.6674], ["Ni", "4d", 0, 0.2492, 0.75], ["Ni", "4e", 0.5, 0.2494, 0.5874], ["Ni", "8f", 0.242, 0.2477, 0.9199], ["Ir", "2b", 0.5, 0, 0.8387], ["Pt", "2b", 0.5, 0, 0.3384]], "relaxed_in": "r²SCAN", "starting_structure": "a calculated one from the Alexandria database"}, "ground_state": {"method": "r²SCAN", "program": "dft", "energy_above_hull_meV_per_atom": 43, "magnetic_order": "ferromagnetic"}, "notes_on_the_results": {"notes": ["The plasma frequency is 5.36 eV along b, 4.68 along c and 3.94 along a, with a root mean square of 4.70.", "The resistivity times λ is 6.63 × 10⁻¹⁶ Ω m² along b, 8.71 along c and 11.6 along a, with a harmonic mean of 8.54.", "The mean plasma frequency is 3.88 eV for the majority spin and 2.64 eV for the minority spin, which add in squares. In these sums the two spins have 0.18 and 0.88 states per eV and atom, with root-mean-square velocities of 6.01 and 1.85 × 10⁵ m/s. With one relaxation time, the current's spin polarisation is 37%, in favour of the majority spin."]}, "run_times": {"this_property": ["r²SCAN single point with band energies, 73 runs (16 atoms, 1,200 k-points, spin-polarised): from 82 s (bands at 93 k-points) to 5.5 min (bands at 255 k-points) on 16 vCPUs, summing to 3.7 h.", "BoltzTraP2, band interpolation and Boltzmann transport, 4 runs (16 atoms): from 18 s (35 bands, 207 irreducible k-points) to 29 s (35 bands, 1,296 irreducible k-points) on 4 vCPUs (Intel Xeon), summing to 91 s.", "BoltzTraP2, band interpolation and Boltzmann transport, 2 runs (16 atoms, 35 bands): 78 s (3,376 irreducible k-points) and 6.6 min (9,933 irreducible k-points) on 32 vCPUs (Intel Xeon).", "Together these used 63 vCPU-hours."]}}